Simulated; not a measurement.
{"formula": "KLi2CeBr6", "space_group": "R3", "property": "orbital make-up of the electronic states", "method": {"name": "r²SCAN+U (U = 1 eV on Ce), with Löwdin's projections of the states", "program": "dft", "known_error": "We haven't tested it with a U on an f shell, and without a U another choice of orbitals often changes a share by 10 to 60% of itself, and typically moves a centre by 0.1 eV, or by 0.3 for an early metal's d and 0.7 for a metal's p."}, "notes": ["The DFT code projects the states on free atoms' orbitals, made orthogonal by Löwdin's method, and our own script averages over energy, so counts and shares are approximate.", "A shell's centre is the mean energy of the middle 80% of its filled states, over all its element's atoms, and its marks are the means around their 10% and 90% points. Its count includes its share of the bonds, so a formally empty shell has one too.", "Energies are from the valence-band top, and states are counted down to −12 eV, or −17 for K 3p, Ce 5d and Br 4p. A shell may have gaps between its marks, so its centre is a mean and needn't be a level. Weight in a distant band can pull a mark far out, and the centre too.", "The U lowers the filled states of the shell that it acts on and raises the empty ones, so these figures depend on its size.", "The shares of the highest filled and the lowest empty state are means over any states that are degenerate with them. Those within 0.3 eV can differ, since a flatter band nearby can outweigh that state.", "The rest of the states lies in shells that aren't named, such as most elements' outer s, or in no orbital, as between the atoms. Most metals' empty p shells aren't projected on, so their neighbours' counts and shares take in part of that weight.", "The d shell of Ce is wide enough to take in part of the neighbours' states, so its weight in the filled states can be too high.", "These states are calculated without spin–orbit coupling, which would split Br 4p and Ce 4f.", "The remaining notes are on the crystal's structure and ground state.", "In our tests on UO₂, CeO₂ and CeF₃, the gap in r²SCAN+U was about 1 to 3 eV too narrow (against the measured gaps in Chen and Kaltsoyannis, J. Phys. Chem. C 126, 11426, 2022; Lukens et al., Chemical Science, 2023; and Itoh et al., Journal of Luminescence, 2009).", "r²SCAN+U can choose the wrong magnetic order, or give one to a crystal that really has none."], "caution": "The crystal's structure or ground state is in some doubt; see the notes after the results.", "structure": {"cell": {"a": 7.338, "c": 19.649}, "sites": [["K", "3a", 0, 0, 0], ["Li", "3a", 0, 0, 0.2108], ["Li", "3a", 0, 0, 0.7172], ["Ce", "3a", 0, 0, 0.5184], ["Br", "9b", 0.0003, 0.3628, 0.4548], ["Br", "9b", 0.0827, 0.7437, 0.2848]], "relaxed_in": "r²SCAN+U (U = 1 eV on Ce)", "starting_structure": "a calculated one from the Alexandria database"}, "values": {"filled_shells": {"K 3p": {"electrons_per_atom": 6.0, "centre_eV": -12.8, "lower_mark_eV": -12.9, "upper_mark_eV": -12.8}, "Ce 5d": {"electrons_per_atom": 1.6, "centre_eV": null, "lower_mark_eV": null, "upper_mark_eV": -1.9}, "Ce 4f": {"electrons_per_atom": 1.2, "centre_eV": -0.12, "lower_mark_eV": -1.7, "upper_mark_eV": 0.0}, "Br 4p": {"electrons_per_atom": 5.6, "centre_eV": -2.2, "lower_mark_eV": -3.2, "upper_mark_eV": -1.4}}, "shares_within_0.3_eV_of_the_valence_band_top_percent": {"Ce 4f": 99, "Br 4p": 1}, "shares_within_0.3_eV_of_the_conduction_band_bottom_percent": {"Ce 4f": 96, "Br 4p": 3, "the rest": 1}, "shares_of_the_highest_filled_state_percent": {"Ce 4f": 99, "Br 4p": 1}, "shares_of_the_lowest_empty_state_percent": {"Ce 4f": 96, "Br 4p": 3, "the rest": 1}, "other_spins_edge_below_the_valence_band_top_eV": 1.23, "other_spins_edge_above_the_conduction_band_bottom_eV": 0.85, "top_and_bottom_have_opposite_spins": false}, "ground_state": {"method": "r²SCAN+U", "program": "dft", "energy_above_hull_meV_per_atom": 45, "magnetic_order": "ferromagnetic", "kind_of_order_is_decided_in_this_method": false}, "notes_on_the_results": {"notes": ["Part of Ce 5d lies far down, among the s bands, which pull its lower mark down to −13.8 eV, and can pull its centre too, which comes out at −3.80 eV, so neither is given as a value.", "The highest energy at which K 3p holds most of the states is −12.76 eV, and the next band begins 9.00 eV above that.", "The remaining notes are on the crystal's structure and ground state.", "The magnetic order is undecided, since the lowest states are too close to rank with confidence. The spins lie 7.3 Å or more apart and hardly couple, so they would be paramagnetic at all but the lowest temperatures.", "The electrons with a U may settle in several states, and this is the lowest that a search found in this cell."]}, "run_times": {"this_property": ["r²SCAN+U single point with density of states (10 atoms, 4×4×4 k-mesh, 9×9×9 k-mesh for the density of states, spin-polarised): 58 s on 16 vCPUs (Intel Xeon)."]}}